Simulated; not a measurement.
{"formula": "Na3V(BO3)(PO4)", "space_group": "P2_1/m", "property": "magnetic ground state among collinear orders", "method": {"name": "r²SCAN+U (U = 1 eV on V)", "program": "dft", "known_error": "On oxides and halides with a U in our tests, it told rightly whether a magnet has a net moment or is an antiferromagnet in 158 of 184, missed measured ordered moments by 0.3 μB on average, and gave an order to 10 of 11 that really have none. Its competing phases and elements may have used any of our builds. Put on one zero, their energies agreed within 0.13 meV per atom in nine of ten, but about one magnetic run in fifty ended in another state."}, "notes": ["The moments are spins alone, and a site's is that within a sphere whose radius is about 0.4 of its atom's shortest bond.", "In our tests on oxides, the gap in r²SCAN with a U missed measured ones by 0.5 eV on average, and was about as often too wide as too narrow."], "caution": "Some of these results are doubtful; see the notes after them.", "values": {"magnetic_order": "ferromagnetic", "kind_of_order_is_decided_in_this_method": false, "net_moment_μB_per_formula_unit": 2.0, "magnetisation_T": 0.15, "site_moments_μB": {"V": 1.52}, "list_of_orders": [{"order": "spins opposed in none of the V–V pairs at 4.98 Å, all at 5.23 Å and all at 7.10 Å", "energy_meV_per_magnetic_atom": -0.5}, {"order": "spins opposed in half of the V–V pairs at 4.98 Å, 3/4 at 5.23 Å and half at 7.10 Å", "energy_meV_per_magnetic_atom": -0.4}, {"order": "spins opposed in none of the V–V pairs at 4.98 Å, all at 5.23 Å and none at 7.10 Å", "energy_meV_per_magnetic_atom": -0.4}, {"order": "spins opposed in half of the V–V pairs at 4.98 Å, 1/4 at 5.23 Å and half at 7.10 Å", "energy_meV_per_magnetic_atom": -0.3}, {"order": "spins opposed in all of the V–V pairs at 4.98 Å, half at 5.23 Å and none at 7.10 Å", "energy_meV_per_magnetic_atom": 0.0}, {"order": "parallel spins", "energy_meV_per_magnetic_atom": 0}]}, "structure": {"cell": {"a": 5.227, "b": 6.496, "c": 8.885, "beta": 91.22}, "sites": [["Na", "2e", 0.2364, 0.25, 0.0738], ["Na", "4f", 0.25, 0.5032, 0.7467], ["V", "2e", 0.7799, 0.25, 0.6661], ["B", "2e", 0.7282, 0.25, 0.9347], ["P", "2e", 0.2811, 0.25, 0.4209], ["O", "2e", 0.128, 0.25, 0.5663], ["O", "2e", 0.5307, 0.25, 0.8228], ["O", "2e", 0.57, 0.25, 0.4578], ["O", "2e", 0.6848, 0.25, 0.0823], ["O", "2e", 0.9663, 0.25, 0.8687], ["O", "4f", 0.2083, 0.0616, 0.3227]], "relaxed_in": "r²SCAN+U (U = 1 eV on V)", "starting_structure": "a calculated one from the Materials Project"}, "ground_state": {"method": "r²SCAN+U", "program": "dft", "energy_above_hull_meV_per_atom": 20}, "notes_on_the_results": {"notes": ["By their coarse meshes of k-points, the list's energies can be several meV off.", "The lowest orders that were compared lie within 1 meV per magnetic atom of each other, so in this method the crystal would order only below about 10 K, if at all, unless other pairs of spins couple more strongly.", "The magnetic order is undecided, since the lowest states are too close to rank with confidence. One of them has opposed spins and no net moment, and the values are for another.", "No state is clearly lower than this one, of those found from 11 collinear starts. The list's distances and energies, per V, are from rougher runs with fewer k-points, on the structure relaxed from parallel spins. With the full k-points, and relaxed only where that promised a gain, the best other state lies 0.5 meV per V lower. That is so slight that parallel spins are shown by convention. The gap depends on the order: in r²SCAN+U and on the same k-points, another state, with opposed spins and no net moment, has a gap that is 0.13 eV wider. The list leaves out further states, from 0.0 up.", "The electrons with a U may settle in several states, and this is the lowest that a search found in this cell."]}}